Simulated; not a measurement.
{"formula": "CsRbSiTe2Se", "space_group": "C2/m", "property": "band gap", "method": {"name": "HSE06, without phonons or spin–orbit coupling, but for the values that name the coupling", "program": "dft", "known_error": "In our tests on 150 semiconductors to which it gave 1 to 4 eV, HSE06 missed the measured gap by 0.3 eV on average, and was up to about 1 eV too narrow in ionic ones."}, "notes": ["The change that spin–orbit coupling makes to the gap is from HSE06 made self-consistent with it.", "In our tests on 16 gaps under 4 eV, HSE06 with the coupling was 0.2 eV narrower than measured on average, and it can be 1 eV narrower in an ionic crystal.", "Coordinates of k are in the reciprocal axes of the conventional cell."], "structure": {"cell": {"a": 14.85, "b": 7.48, "c": 10.822, "beta": 127.56}, "sites": [["Cs", "4i", 0.2175, 0, 0.8313], ["Rb", "4i", 0.4167, 0, 0.6499], ["Si", "4i", 0.1117, 0, 0.1768], ["Te", "4i", 0.1045, 0, 0.3971], ["Te", "4i", 0.303, 0, 0.246], ["Se", "4g", 0, 0.2326, 0]], "relaxed_in": "r²SCAN+rVV10", "starting_structure": "a calculated one from the Open Quantum Materials Database"}, "values": {"band_gap_eV": 2.37, "gap_type": "direct", "valence_top_at": "zone-boundary point k = (1, 0, −0.5)", "conduction_bottom_at": "zone-boundary point k = (1, 0, −0.5)", "least_direct_gap_eV": 2.37, "band_gap_with_spin_orbit_eV": 2.24, "gap_type_with_spin_orbit": "indirect", "least_direct_gap_with_spin_orbit_eV": 2.27}, "ground_state": {"method": "r²SCAN+rVV10", "program": "dft", "energy_above_hull_meV_per_atom": 6, "band_gap_eV": 1.87, "band_gap_with_spin_orbit_eV": 1.76, "magnetic_order": "none"}, "run_times": {"this_property": ["HSE06 single point with band energies, 2 runs (12 atoms): 18 s (12 k-points, bands at 1 k-point) and 31 s (3×3×3 k-mesh, bands at 6 k-points) on 16 vCPUs (Intel Xeon).", "HSE06+SOC single point with band energies (12 atoms, 12 k-points, bands at 1 k-point): 50 s on 32 vCPUs (Intel Xeon).", "Together these used 40 vCPU-minutes."]}}